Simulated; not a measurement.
{"formula": "NiPt2O6", "space_group": "P-31m", "property": "magnetocrystalline anisotropy and orbital moments", "method": {"name": "r²SCAN with spin–orbit coupling, by second variation with a local stand-in for r²SCAN's exchange–correlation kernel in the spins' response", "program": "dft", "known_error": "On 20 ferromagnetic metals in our tests, given their measured structures and orders, it had the measured easy direction for 15 and the anisotropy constant within a factor of two for 10, but another order can reverse its sign."}, "notes": ["These values belong to the calculated collinear order, which may well not be the real one, and another order would have others.", "The finest k-mesh has 4,608 points, with 64 empty bands and a smearing of 0.1 eV.", "The remaining notes are on the crystal's structure and ground state.", "r²SCAN+U can choose the wrong magnetic order, or give one to a crystal that really has none."], "caution": "The crystal's structure or ground state is in some doubt; see the notes after the results.", "structure": {"cell": {"a": 5.139, "c": 4.208}, "sites": [["Ni", "1a", 0, 0, 0], ["Pt", "2d", "1/3", "2/3", 0.5], ["O", "6k", 0.346, 0, 0.2518]], "relaxed_in": "r²SCAN+U (U = 2.4 eV on Ni)", "starting_structure": "a calculated one from the Alexandria database"}, "values": {"anisotropy_constant_MJ_per_m3": null}, "ground_state": {"method": "r²SCAN+U", "program": "dft", "energy_above_hull_meV_per_atom": 77, "magnetic_order": "ferromagnetic"}, "notes_on_the_results": {"notes": ["None of the figures below is given as a value, since it is an oxide or a halide that comes out as a metal, which is often false and then spoils the anisotropy.", "Spin–orbit coupling is added to the collinear state by second variation. In r²SCAN the spin moments within atomic spheres are Ni 1.74, Pt 0.25, O 0.26 μB. This calculation leaves out the U, so its moments and gap differ from the ground state's. The net spin moment gives μ₀M = 0.48 T.", "The spins come out lying in the plane at right angles to c. Along c they cost 16.51 meV per magnetic atom more, so K = −27.48 MJ/m³, to within about 1.19 from the k-points and their smearing.", "Orbital moments within atomic spheres, in second variation, with the spins along c and then along [1 −1 0], and positive where parallel to the atom's spin: Ni 0.065 and 0.099; Pt 0.018 and 0.107; O 0.012 and 0.019 μB.", "The remaining notes are on the crystal's structure and ground state.", "The Ni ions lie on a symmetry axis and, by a rough count from the net moment, may have their d level partly filled. Uniform strains that split it led to no clearly lower state, but no run started from a Jahn–Teller distortion that alternates from ion to ion. So r²SCAN+U could have missed a gap that needs such a distortion, or an order of the orbitals or charges.", "The crystal comes out as a metal with its U, which suits insulators: a U favours moments, and an order of charges or orbitals that would open a gap can be missed.", "Spin–orbit coupling takes the ground state's density of states at the Fermi level from 0.32 to 0.40 per eV per atom."]}, "run_times": {"this_property": ["r²SCAN single point with force-theorem magnetic anisotropy, 2 runs (9 atoms, 576 k-points, spin-polarised): 18 s and 56 s (4,608-point k-mesh for the non-self-consistent bands) on 16 vCPUs (AMD EPYC).", "pymatgen, Ewald sums of magnetic dipoles: 1 s on 4 vCPUs (AMD EPYC).", "Together these used 20 vCPU-minutes."]}}